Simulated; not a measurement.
{"formula": "Cs2ZnP2Se6", "space_group": "P-1", "property": "orbital make-up of the electronic states", "method": {"name": "r²SCAN+rVV10, with Löwdin's projections of the states", "program": "our DFT code", "known_error": "In our tests on 61 crystals, our DFT code and VASP agreed within 0.05 eV on a centre and 1 point on a share nine times in ten, but another choice of orbitals often changes a share by 10 to 60% of itself, and typically moves a centre by 0.1 eV, or by 0.3 for an early metal's d and 0.7 for a metal's p."}, "notes": ["Our DFT code projects the states on free atoms' orbitals, made orthogonal by Löwdin's method, and our own script averages over energy, so counts and shares are approximate.", "A shell's centre is the mean energy of the middle 80% of its filled states, over all its element's atoms, and its marks are the means around their 10% and 90% points. Its count includes its share of the bonds, so a formally empty shell has one too.", "In our tests against measurement (in arXiv:1505.05245 and arXiv:2007.11150), r²SCAN put the d states of Zn and Cd 1.6 to 3.2 eV too high.", "Energies are from the valence-band top, and states are counted down to −17 eV. A shell may have gaps between its marks, so its centre is a mean and needn't be a level. Weight in a distant band can pull a mark far out, and the centre too.", "The shares of the highest filled and the lowest empty state are means over any states that are degenerate with them. Those within 0.3 eV can differ, since a flatter band nearby can outweigh that state.", "The rest of the states lies in shells that aren't named, such as most elements' outer s, or in no orbital, as between the atoms. Most metals' empty p shells aren't projected on, so their neighbours' counts and shares take in part of that weight.", "The empty d shell of Cs isn't projected on, so the other atoms' shares take in part of that weight.", "These states are calculated without spin–orbit coupling, which would split Cs 5p and Se 4p.", "The remaining notes are on the crystal's structure and ground state.", "The gap in r²SCAN+rVV10 is typically 20 to 30% too narrow, by our tests."], "structure": {"cell": {"a": 7.676, "b": 7.634, "c": 12.689, "alpha": 104.26, "beta": 96.4, "gamma": 109.75}, "sites": [["Cs", "2i", 0.0971, 0.2593, 0.3997], ["Cs", "2i", 0.198, 0.4035, 0.1079], ["Zn", "2i", 0.452, 0.0329, 0.7513], ["P", "2i", 0.3474, 0.8918, 0.9712], ["P", "2i", 0.412, 0.8374, 0.4626], ["Se", "2i", 0.1338, 0.7767, 0.3711], ["Se", "2i", 0.2205, 0.0348, 0.8705], ["Se", "2i", 0.2432, 0.9041, 0.1278], ["Se", "2i", 0.3214, 0.6066, 0.8773], ["Se", "2i", 0.4083, 0.7245, 0.6075], ["Se", "2i", 0.4148, 0.2594, 0.6493]], "relaxed_in": "r²SCAN+rVV10", "starting_structure": "a calculated one from the Materials Cloud three-dimensional crystals database, as copied in the data set Massive Atomic Diversity"}, "values": {"filled_shells": {"Cs 5p": {"electrons_per_atom": 6.0, "centre_eV": -7.74, "lower_mark_eV": -8.0, "upper_mark_eV": -7.5}, "Zn 3d": {"electrons_per_atom": 10.0, "centre_eV": -6.38, "lower_mark_eV": -6.5, "upper_mark_eV": -6.1}, "P 3p": {"electrons_per_atom": 3.0, "centre_eV": null, "lower_mark_eV": null, "upper_mark_eV": -2.6}, "Se 4p": {"electrons_per_atom": 4.7, "centre_eV": -1.92, "lower_mark_eV": -5.5, "upper_mark_eV": -0.3}}, "shares_within_0.3_eV_of_the_valence_band_top_percent": {"Se 4p": 96, "P 3p": 1, "the rest": 3}, "shares_within_0.3_eV_of_the_conduction_band_bottom_percent": {"Se 4p": 54, "P 3p": 9, "the rest": 37}, "shares_of_the_highest_filled_state_percent": {"Se 4p": 97, "P 3p": 1, "the rest": 2}, "shares_of_the_lowest_empty_state_percent": {"Se 4p": 56, "P 3p": 8, "the rest": 36}}, "ground_state": {"method": "r²SCAN+rVV10", "program": "our DFT code", "energy_above_hull_meV_per_atom": 0, "magnetic_order": "none"}, "notes_on_the_results": {"notes": ["Part of P 3p lies far down, among the s bands, which pull its lower mark down to −12.8 eV, and can pull its centre too, which comes out at −6.19 eV, so neither is given as a value.", "The highest energy at which Cs 5p holds most of the states is −7.47 eV, and the next band begins 0.95 eV above that."]}, "run_times": {"this_property": ["Our DFT code, r²SCAN+rVV10 single point with density of states (22 atoms, 48 k-points, 320-point k-mesh for the density of states): 2.1 min on 16 vCPUs (AMD EPYC)."]}}